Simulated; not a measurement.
{"formula": "Ni8AlP2", "space_group": "Immm", "property": "plasma frequency and Fermi velocity", "method": {"name": "r²SCAN", "program": "The DFT code and BoltzTraP2 26.3.1", "known_error": "In our tests on 28 metals, its plasma frequencies missed the measured ones by 13% in the median and were mostly too high, most of all in the magnets Fe and FeSn, at 1.7 and 2.6 times the measured."}, "notes": ["BoltzTraP2 interpolated the bands from 766 irreducible k-points. The sums over the Fermi surface are at 300 K, without spin–orbit coupling. The plasma frequency is Drude's, unscreened. All electrons are taken to have one mean free path λ, which isn't calculated. Correlations that make electrons heavier are left out."], "values": {"plasma_frequency_eV": 3.5, "rms_fermi_velocity_1e5_m_per_s": 3.11, "resistivity_times_mean_free_path_1e-16_ohm_m2": 13.6, "lowest_plasma_frequency_eV": 2.84, "highest_plasma_frequency_eV": 4.24, "resistivity_times_mean_free_path_along_best_axis_1e-16_ohm_m2": 9.8, "resistivity_times_mean_free_path_along_worst_axis_1e-16_ohm_m2": 19.2}, "structure": {"cell": {"a": 3.534, "b": 6.26, "c": 10.803}, "sites": [["Ni", "4g", 0, 0.3008, 0], ["Ni", "4i", 0, 0, 0.1486], ["Ni", "8l", 0, 0.22, 0.3331], ["Al", "2b", 0, 0.5, 0.5], ["P", "4j", 0.5, 0, 0.3214]], "relaxed_in": "r²SCAN", "starting_structure": "a calculated one from the Alexandria database"}, "ground_state": {"method": "r²SCAN", "program": "dft", "energy_above_hull_meV_per_atom": 84, "magnetic_order": "none"}, "notes_on_the_results": {"notes": ["The plasma frequency is 4.24 eV along b, 3.28 along c and 2.84 along a, with a root mean square of 3.50. On their own k-mesh, these sums have 0.53 states per eV and atom at the Fermi level.", "The resistivity times λ is 9.80 × 10⁻¹⁶ Ω m² along b, 15.0 along c and 19.2 along a, with a harmonic mean of 13.6."]}, "run_times": {"this_property": ["r²SCAN single point with band energies, 5 runs (11 atoms, 432 k-points): from 5 s (bands at 112 k-points) to 24 s (bands at 320 k-points) on 16 vCPUs, summing to 66 s.", "BoltzTraP2, band interpolation and Boltzmann transport, 3 runs (11 atoms, 7 bands): from 3 s (112 irreducible k-points) to 6 s (766 irreducible k-points) on 4 vCPUs (Intel Xeon), summing to 12 s.", "Together these used 18 vCPU-minutes."]}}